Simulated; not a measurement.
{"formula": "Bi3Pt3O11", "space_group": "Pn-3", "property": "orbital make-up of the electronic states", "method": {"name": "r²SCAN, with Löwdin's projections of the states", "program": "our DFT code", "known_error": "In our tests on 61 crystals, our DFT code and VASP agreed within 0.05 eV on a centre and 1 point on a share nine times in ten, but another choice of orbitals often changes a share by 10 to 60% of itself, and typically moves a centre by 0.1 eV, or by 0.3 for an early metal's d and 0.7 for a metal's p."}, "notes": ["Our DFT code projects the states on free atoms' orbitals, made orthogonal by Löwdin's method, and our own script averages over energy, so counts and shares are approximate.", "A shell's centre is the mean energy of the middle 80% of its filled states, over all its element's atoms, and its marks are the means around their 10% and 90% points. Its count includes its share of the bonds, so a formally empty shell has one too.", "What a shell has below the lowest energy that is counted, as in the 2s bands of N, O and F, is left out, so its count can be short.", "Energies are from the Fermi level, and states are counted down to −12 eV, or −17 for Bi 6s. A shell may have gaps between its marks, so its centre is a mean and needn't be a level. Weight in a distant band can pull a mark far out, and the centre too.", "Densities of states are of both spins, and are converged to about 5%, except beside narrow peaks and in dips. Those at the Fermi level are averaged over about 0.1 eV, so beside a steep edge they take in its tail.", "The rest of the states lies in shells that aren't named, such as most elements' outer s, or in no orbital, as between the atoms. Most metals' empty p shells aren't projected on, so their neighbours' counts and shares take in part of that weight.", "These states are calculated without spin–orbit coupling, which would split Bi 6p and Pt 5d."], "structure": {"origin_choice": 2, "cell": {"a": 9.41}, "sites": [["Bi", "4b", 0, 0, 0], ["Bi", "8e", 0.3825, 0.3825, 0.3825], ["Pt", "12g", 0.0923, 0.75, 0.25], ["O", "8e", 0.1476, 0.1476, 0.1476], ["O", "12f", 0.6055, 0.25, 0.25], ["O", "24h", 0.0389, 0.0824, 0.7557]], "relaxed_in": "r²SCAN", "starting_structure": "a calculated one from the Materials Project"}, "values": {"filled_shells": {"Bi 6s": {"electrons_per_atom": 1.8, "centre_eV": -9.43, "lower_mark_eV": -11.2, "upper_mark_eV": -2.6}, "Bi 6p": {"electrons_per_atom": 1.3, "centre_eV": -4.67, "lower_mark_eV": -7.3, "upper_mark_eV": -1.9}, "Pt 5d": {"electrons_per_atom": 7.6, "centre_eV": -4.42, "lower_mark_eV": -7.6, "upper_mark_eV": -1.1}, "O 2p": {"electrons_per_atom": 4.9, "centre_eV": -4.13, "lower_mark_eV": -7.4, "upper_mark_eV": -1.4}}, "states_at_the_fermi_level_per_eV_per_atom": 0.35, "mean_states_per_eV_per_atom_in_ranges_from_the_fermi_level": {"−1.5 to 0 eV": 0.4, "−0.3 to 0 eV": 0.2, "0 to 0.3 eV": 0.19, "0 to 1.5 eV": 0.038}, "shares_at_the_fermi_level_percent": {"O 2p": 57, "Pt 5d": 32, "Bi 6s": 7, "Bi 6p": 2, "the rest": 2}, "states_at_the_fermi_level_per_eV_per_atom_of_its_element": {"Bi 6s": 0.14, "Bi 6p": 0.038, "Pt 5d": 0.63, "O 2p": 0.31}}, "ground_state": {"method": "r²SCAN", "program": "our DFT code", "energy_above_hull_meV_per_atom": 0, "magnetic_order": "none"}, "notes_on_the_results": {"notes": ["Within 1.5 eV of the Fermi level the density of states, per eV and atom and averaged over about 0.1 eV, is highest (0.80) at −0.85 eV. Unaveraged, it is under 0.002, as in a gap or a very light band, from about +0.22 to +1.52 eV.", "The remaining notes are on the crystal's structure and ground state.", "The ground state's Fermi level lies about 0.2 eV below a gap of about 1.3 eV, with 4 holes between them for every 68 atoms."]}, "run_times": {"this_property": ["Our DFT code, r²SCAN single point with density of states (68 atoms, 4×4×4 k-mesh, 7×7×7 k-mesh for the density of states): 2.2 min on 16 vCPUs (AMD EPYC)."]}}